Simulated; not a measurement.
{"formula": "C4H10Cl4O2W", "space_group": "Cc", "property": "electric field gradients and quadrupole couplings", "method": {"name": "r²SCAN+rVV10", "program": "dft", "known_error": "In our tests on 74 crystals, none a known magnet or with a U, 83 quadrupole couplings lay typically 10% from the measured ones, but small ones can be far off, and in four salts with nearly degenerate d orbitals Fe's Mössbauer splittings were mostly 1.6 to 3 times too large."}, "notes": ["The gradients are for atoms at rest. Vzz is the tensor's principal value of largest size. A coupling is the size of eQVzz/h, for the isotope's tabulated quadrupole moment Q (Stone, IAEA, INDC(NDS)-0833, 2021). A site's number counts its element's sites in the structure's order.", "Spin–orbit coupling is left out, which can move the gradients at and beside W. In our tests it moved some heavy elements' by next to nothing, and Bi's in Bi₂Se₃ by over half.", "We haven't compared a gradient at W with measurement, so the known error doesn't cover it.", "The gradients are those of the magnetic state, whose order, uneven filling of the orbitals or slight distortion can give a site a gradient or an asymmetry that the structure's symmetry forbids. Where it makes a site's atoms differ, the largest is given. An NQR line leaves out the hyperfine field of that order, which would split it.", "Our tests had no ²H. Where water or a CH₃, NH₃ or NH₄ group turns, a measured coupling is an average, and can be far smaller.", "The remaining notes are on the crystal's structure and ground state.", "Without a U, the gap in r²SCAN+rVV10 of a compound with moments on an open d shell can be several times too narrow.", "The magnetic orders were compared without spin–orbit coupling, which is strong on W, and can change which is lowest.", "r²SCAN+rVV10 can choose the wrong magnetic order, or give one to a crystal that really has none."], "caution": "The crystal's structure or ground state is in some doubt; see the notes after the results.", "structure": {"cell": {"a": 8.067, "b": 11.187, "c": 11.489, "beta": 89.55}, "sites": [["W", "4a", -0.0001, 0.23, 0.0021], ["H", "4a", 0.0095, 0.3128, 0.4986], ["H", "4a", 0.082, 0.1132, 0.4011], ["H", "4a", 0.1065, 0.2068, 0.5925], ["H", "4a", 0.1088, 0.4664, 0.623], ["H", "4a", 0.1733, 0.2397, 0.33], ["H", "4a", 0.2133, 0.3588, 0.7135], ["H", "4a", 0.2841, 0.0184, 0.8463], ["H", "4a", 0.3262, 0.4791, 0.6472], ["H", "4a", 0.3888, 0.0932, 0.2615], ["H", "4a", 0.4983, 0.015, 0.3732], ["C", "4a", 0.1224, 0.2619, 0.5145], ["C", "4a", 0.1682, 0.1878, 0.4104], ["C", "4a", 0.2234, 0.4174, 0.6378], ["C", "4a", 0.3792, 0.9493, 0.8467], ["O", "4a", 0.2571, 0.3455, 0.5353], ["O", "4a", 0.332, 0.1395, 0.4322], ["Cl", "4a", 0.1513, 0.0743, 0.0816], ["Cl", "4a", 0.2378, 0.3386, 0.9584], ["Cl", "4a", 0.4497, 0.1731, 0.6797], ["Cl", "4a", 0.478, 0.3588, 0.3179]], "relaxed_in": "r²SCAN+rVV10", "starting_structure": "a measured one from the Crystallography Open Database"}, "values": {"sites": {"W": {"Vzz_1e21_V_per_m2": -22.6, "asymmetry": 0.52}, "H1": {"Vzz_1e21_V_per_m2": 2.65, "asymmetry": 0.08, "isotope": "2H", "quadrupole_coupling_size_MHz": 0.183, "highest_NQR_line_MHz": 0.141}, "H2": {"Vzz_1e21_V_per_m2": 2.63, "asymmetry": 0.09, "isotope": "2H", "quadrupole_coupling_size_MHz": 0.182, "highest_NQR_line_MHz": 0.14}, "H3": {"Vzz_1e21_V_per_m2": 2.57, "asymmetry": 0.09, "isotope": "2H", "quadrupole_coupling_size_MHz": 0.177, "highest_NQR_line_MHz": 0.137}, "H4": {"Vzz_1e21_V_per_m2": 2.69, "asymmetry": 0.11, "isotope": "2H", "quadrupole_coupling_size_MHz": 0.186, "highest_NQR_line_MHz": 0.145}, "H5": {"Vzz_1e21_V_per_m2": 2.59, "asymmetry": 0.09, "isotope": "2H", "quadrupole_coupling_size_MHz": 0.179, "highest_NQR_line_MHz": 0.138}, "H6": {"Vzz_1e21_V_per_m2": 2.64, "asymmetry": 0.1, "isotope": "2H", "quadrupole_coupling_size_MHz": 0.182, "highest_NQR_line_MHz": 0.141}, "H7": {"Vzz_1e21_V_per_m2": 2.68, "asymmetry": 0.1, "isotope": "2H", "quadrupole_coupling_size_MHz": 0.185, "highest_NQR_line_MHz": 0.144}, "H8": {"Vzz_1e21_V_per_m2": 2.75, "asymmetry": 0.11, "isotope": "2H", "quadrupole_coupling_size_MHz": 0.19, "highest_NQR_line_MHz": 0.148}, "H9": {"Vzz_1e21_V_per_m2": 2.7, "asymmetry": 0.1, "isotope": "2H", "quadrupole_coupling_size_MHz": 0.186, "highest_NQR_line_MHz": 0.144}, "H10": {"Vzz_1e21_V_per_m2": 2.76, "asymmetry": 0.1, "isotope": "2H", "quadrupole_coupling_size_MHz": 0.191, "highest_NQR_line_MHz": 0.148}, "C1": {"Vzz_1e21_V_per_m2": 5.11, "asymmetry": 0.19}, "C2": {"Vzz_1e21_V_per_m2": 5.19, "asymmetry": 0.22}, "C3": {"Vzz_1e21_V_per_m2": 5.68, "asymmetry": 0.04}, "C4": {"Vzz_1e21_V_per_m2": 5.57, "asymmetry": 0.05}, "O1": {"Vzz_1e21_V_per_m2": -18.1, "asymmetry": 0.61, "isotope": "17O", "quadrupole_coupling_size_MHz": 11.2, "highest_NQR_line_MHz": 3.17}, "O2": {"Vzz_1e21_V_per_m2": -18.4, "asymmetry": 0.61, "isotope": "17O", "quadrupole_coupling_size_MHz": 11.4, "highest_NQR_line_MHz": 3.21}, "Cl1": {"Vzz_1e21_V_per_m2": 11.0, "asymmetry": 0.28, "Vzz_axis": "towards a neighbouring W", "isotope": "35Cl", "quadrupole_coupling_size_MHz": 21.7, "highest_NQR_line_MHz": 11.0}, "Cl2": {"Vzz_1e21_V_per_m2": 11.9, "asymmetry": 0.22, "Vzz_axis": "towards a neighbouring W", "isotope": "35Cl", "quadrupole_coupling_size_MHz": 23.4, "highest_NQR_line_MHz": 11.8}, "Cl3": {"Vzz_1e21_V_per_m2": 11.1, "asymmetry": 0.54, "Vzz_axis": "towards a neighbouring W", "isotope": "35Cl", "quadrupole_coupling_size_MHz": 22.0, "highest_NQR_line_MHz": 11.5}, "Cl4": {"Vzz_1e21_V_per_m2": 10.9, "asymmetry": 0.55, "Vzz_axis": "towards a neighbouring W", "isotope": "35Cl", "quadrupole_coupling_size_MHz": 21.5, "highest_NQR_line_MHz": 11.2}}}, "ground_state": {"method": "r²SCAN+rVV10", "program": "dft", "energy_above_hull_meV_per_atom": 163, "magnetic_order": "ferromagnetic", "kind_of_order_is_decided_in_this_method": false}, "notes_on_the_results": {"notes": ["By Löwdin's projections, Cl1's p orbital along the axis of Vzz holds 1.67 electrons, and the two across it 1.88 each on average; Cl2's p orbital along the axis of Vzz holds 1.67 electrons, and the two across it 1.88 each on average; Cl3's p orbital along the axis of Vzz holds 1.68 electrons, and the two across it 1.88 each on average. These counts move charge from anions to cations, so they compare only between sites with like neighbours, and to about 0.03 electron. In our tests such counts followed large changes of a gradient, but not always those of about 10%.", "The remaining notes are on the crystal's structure and ground state.", "The magnetic order is undecided, since the lowest states are too close to rank with confidence."]}, "run_times": {"this_property": ["r²SCAN+rVV10 single point with electric field gradients (42 atoms, 108 k-points, spin-polarised): 1.9 min on 16 vCPUs (Intel Xeon).", "r²SCAN+rVV10 single point (42 atoms, 108 k-points, spin-polarised): 94 s on 16 vCPUs (AMD EPYC).", "Together these used 55 vCPU-minutes."]}}